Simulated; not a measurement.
{"formula": "Sc2TeSe2", "space_group": "Immm", "property": "shifts of the vibrations at Γ with pressure", "method": {"name": "harmonic modes at Γ, from force constants by displacements in r²SCAN+rVV10, in cells with 2% less and more volume, with the shape and atoms relaxed", "program": "The DFT code, with our own scripts for the modes and their slopes", "known_error": "In our tests on 14 insulators without moments, half of 62 measured slopes, all under 10 cm⁻¹ per GPa, were met within 0.4, and nine in ten within 1.1."}, "notes": ["A Grüneisen parameter is −d ln ν/d ln V, and a slope is that times the frequency over the bulk modulus, both at zero pressure and 0 K.", "In our tests, two codes' Grüneisen parameters differed by up to 0.15 for lines above 170 cm⁻¹, and mostly by up to 0.4 for those from 90 to 150, and none under 90 was compared. For a line near 90 cm⁻¹ that pressure softens fast, they were −5.9 and −4.4.", "Polar modes are taken at their transverse frequencies.", "The values leave out spin–orbit coupling.", "The remaining notes are on the crystal's structure and ground state.", "Without spin–orbit coupling, a narrow gap in r²SCAN+rVV10 of a compound of Sb, Te, Hg or Tl can be too wide as well as too narrow.", "With spin–orbit coupling a gap in r²SCAN+rVV10 is usually too narrow, so it needn't be nearer the real one than the gap without."], "structure": {"cell": {"a": 3.96, "b": 5.354, "c": 12.522}, "sites": [["Sc", "4i", 0, 0, 0.1687], ["Te", "2b", 0, 0.5, 0.5], ["Se", "4j", 0.5, 0, 0.3142]], "relaxed_in": "r²SCAN+rVV10", "starting_structure": "a calculated one, made by putting other elements into a structure from the Materials Project or the Crystallography Open Database and relaxing it with the learned potential PET-OMat"}, "values": {"highest_mode_slope_cm-1_per_GPa": 4.1, "highest_mode_gruneisen_parameter": 0.74, "least_gruneisen_parameter_of_modes_from_50_cm-1": 0.5, "modes": [{"frequency_cm-1": 53, "symmetry": "B2u", "allowed_in": "infrared", "gruneisen_parameter": 0.6, "slope_cm-1_per_GPa": 0.6, "kinetic_energy_and_motion": "Te 66%, Se 19%, Sc 15%"}, {"frequency_cm-1": 109, "symmetry": "B2g", "allowed_in": "Raman", "gruneisen_parameter": 1.1, "slope_cm-1_per_GPa": 2.6, "kinetic_energy_and_motion": "Se 71%, Sc 29%"}, {"frequency_cm-1": 119, "symmetry": "B3g", "allowed_in": "Raman", "gruneisen_parameter": 0.9, "slope_cm-1_per_GPa": 2.4, "kinetic_energy_and_motion": "Sc 61%, Se 39%"}, {"frequency_cm-1": 120, "symmetry": "Ag", "allowed_in": "Raman", "gruneisen_parameter": 0.5, "slope_cm-1_per_GPa": 1.4, "kinetic_energy_and_motion": "Se 90%"}, {"frequency_cm-1": 123, "symmetry": "B3u", "allowed_in": "infrared", "gruneisen_parameter": 1.7, "slope_cm-1_per_GPa": 4.6, "kinetic_energy_and_motion": "Te 61%, Se 37%"}, {"frequency_cm-1": 159, "symmetry": "B1u", "allowed_in": "infrared", "gruneisen_parameter": 1.1, "slope_cm-1_per_GPa": 3.7, "kinetic_energy_and_motion": "Te 59%, Se 41%"}, {"frequency_cm-1": 184, "symmetry": "B2g", "allowed_in": "Raman", "gruneisen_parameter": 1.26, "slope_cm-1_per_GPa": 5.0, "kinetic_energy_and_motion": "Sc 71%, Se 29%; stretches Sc–Se"}, {"frequency_cm-1": 188, "symmetry": "B3u", "allowed_in": "infrared", "gruneisen_parameter": 1.33, "slope_cm-1_per_GPa": 5.4, "kinetic_energy_and_motion": "Sc 74%, Se 21%; stretches Sc–Se"}, {"frequency_cm-1": 212, "symmetry": "B1u", "allowed_in": "infrared", "gruneisen_parameter": 1.23, "slope_cm-1_per_GPa": 5.7, "kinetic_energy_and_motion": "Sc 76%, Se 17%; stretches Sc–Se"}, {"frequency_cm-1": 217, "symmetry": "B2u", "allowed_in": "infrared", "gruneisen_parameter": 1.82, "slope_cm-1_per_GPa": 8.6, "kinetic_energy_and_motion": "Sc 61%, Se 39%; stretches Sc–Se"}, {"frequency_cm-1": 225, "symmetry": "B3g", "allowed_in": "Raman", "gruneisen_parameter": 1.73, "slope_cm-1_per_GPa": 8.4, "kinetic_energy_and_motion": "Se 61%, Sc 39%; stretches Sc–Se"}, {"frequency_cm-1": 258, "symmetry": "Ag", "allowed_in": "Raman", "gruneisen_parameter": 0.74, "slope_cm-1_per_GPa": 4.1, "kinetic_energy_and_motion": "Sc 90%; stretches Sc–Se"}], "bulk_modulus_GPa": 46, "percent_change_of_axes_for_1_percent_of_volume": {"a": 0.27, "b": 0.19, "c": 0.54}}, "ground_state": {"method": "r²SCAN+rVV10", "program": "dft", "energy_above_hull_meV_per_atom": 33, "magnetic_order": "none"}, "notes_on_the_results": {"notes": ["A separate calculation of its harmonic spectrum, by frozen waves, found no imaginary mode at its own wavevectors."]}, "run_times": {"this_property": ["r²SCAN+rVV10 relaxation in a fixed cell, 6 runs (5 atoms, 320 k-points): from 6 s to 10 s (both of those: 2 steps) on 16 vCPUs (AMD EPYC), summing to 49 s.", "r²SCAN+rVV10 finite-difference Γ-point phonons with their ground state, 4 runs (5 atoms): from 28 s (200 k-points) to 81 s (800 k-points) on 16 vCPUs (AMD EPYC), summing to 4.2 min.", "Together these used 80 vCPU-minutes."]}}